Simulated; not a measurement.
{"formula": "Ca2CuGa", "space_group": "P2_1/m", "property": "optical response and colour of a metal", "method": {"name": "r²SCAN", "program": "dft", "known_error": "In our tests on 21 metals, its reflectance near 633 nm missed the measured one by 4 percentage points in the median, but by 19 to 28 in copper, TiN and AuAl₂, and in an earlier test by 38 in VN."}, "notes": ["The spectrum is that of independent particles, without local fields or spin–orbit coupling. The free electrons' damping isn't calculated, but taken as 0.1 eV. The transitions between bands are smeared by 0.1 eV, and their lifetimes, which would smooth peaks and dips, are left out.", "A reflectance is a flat surface's at normal incidence, and the colour is that of its mirror reflection in daylight. They and ε are means over polarisations. The film is free-standing and has that mean ε, and the sunlight is AM1.5G. The sphere is far smaller than the wavelength, and a value for a range is a mean over photon energy.", "r²SCAN puts the filled d bands of Cu too high, so any transitions from them begin too low, in a true metal by some tenths of an eV.", "The lowest plasmon is taken as the first energy at which ε₁ rises through zero with an ε₂ under 2, or under 5 if that zero is sharp. The strongest peak of energy loss can lie far higher. Over 8 eV ε₁ often grazes zero, so the plasmon can be many eV wide, and another zero could have counted. Its energy hasn't been tested against measurement."], "values": {"unscreened_plasma_energy_of_free_electrons_eV": 3.79, "least_unscreened_plasma_energy_over_polarisations_eV": 2.08, "polarisation_of_plasmon_and_onset": "in the direction in which the crystal conducts best", "lowest_plasmon_eV": 11.11, "interband_onset_eV": null, "reflectance_percent": {"450 nm": 57, "550 nm": 61, "633 nm": 66, "650 nm": 67}, "permittivity_at_633_nm": {"ε1": -8.1, "ε2": 9.6}, "interband_ε2": {"0.5 eV": 74, "0.75 eV": 56, "1 eV": 26, "1.25 eV": 18, "1.5 eV": 16, "2 eV": 9.0, "3 eV": 4.9, "5 eV": 4.0}, "plasmonic_quality_−ε1/ε2_at_633_nm": 0.85, "colour_CIELAB": {"L*": 82, "a*": 3, "b*": 5, "C*": 6}, "sunlight_absorbed_by_an_opaque_piece_percent": 33, "daylight_through_a_10_nm_film_percent": 44, "width_of_hyperbolic_range_eV": 0.0, "absorption_of_a_small_sphere_in_water_um2_per_um3": {"400 to 700 nm": 39, "700 to 1350 nm": 4.8}, "mean_interband_ε2_from_800_to_2500_nm": 36}, "structure": {"cell": {"a": 5.71, "b": 4.287, "c": 8.526, "beta": 105.2}, "sites": [["Ca", "2e", 0.2131, 0.25, 0.4278], ["Ca", "2e", 0.7167, 0.25, 0.9287], ["Cu", "2e", 0.1737, 0.25, 0.7766], ["Ga", "2e", 0.6618, 0.25, 0.2783]], "relaxed_in": "r²SCAN", "starting_structure": "a calculated one from the Alexandria database"}, "ground_state": {"method": "r²SCAN", "program": "dft", "energy_above_hull_meV_per_atom": 31, "magnetic_order": "none"}, "notes_on_the_results": {"notes": ["The free electrons' plasma energy is 3.79 eV (5.8 along b, 2.3 nearly perpendicular to the bc plane and 2.1 at 5° from c). The plasmon is given for light polarised in the direction in which the crystal conducts best. That polarisation's ε₁ first rises through zero at 4.06 eV, but with an ε₂ of 3.2 that is too damped to count as a plasmon. With such a loss a zero counts only if its width is under a fifth of its energy, and this one's width is 2.03 eV. The lowest zero that is sharp, or has little loss, is the plasmon at 11.11 eV.", "Up to 8 eV, the mean ε₂ of the transitions between bands has a local peak of 4.8 at 4.5 eV. For light polarised in the direction in which the crystal conducts best, the ε₂ of the transitions between bands is already over 1 at 0.3 eV, the lowest energy that is looked at, so no onset is given. A clear window, in which it stays under 1 just above the plasmon, is looked for only where the plasmon lies under 5 eV.", "At 633 nm, by axis, ε is −13 + 5.7i along b, −6.7 + 15i at 6° from a and −5.0 + 8.4i nearly perpendicular to the ab plane. Depending on the polarisation, the reflectance runs from 59 to 81%, a contrast of 22 points.", "Between 0.5 and 5 eV, a small sphere of it in water absorbs with its most prominent peak at 3.32 eV, where its cross-section for each volume is 73 μm² per μm³ and ε is −1.5 + 2.7i for the polarisation that absorbs most. The sphere's plasmon needs ε₁ near −3.5 and a small ε₂.", "From 3.72 eV to 5.15 eV, ε₁ is negative for one polarisation and positive for another, and that is the widest of several such stretches. But to count as hyperbolic it has to be larger in size than ε₂ in both, and no such range is 0.05 eV wide. Within that stretch it comes nearest at 4.26 eV, where ε is −2.5 + 4.8i at 23° from a and 2.3 + 4.4i at 38° from c."]}, "run_times": {"this_property": ["r²SCAN single point with independent-particle optics (8 atoms, 288 k-points, 76 empty bands, k·p interpolation between the k-points): 83 min on 4 vCPUs (AMD EPYC)."]}}